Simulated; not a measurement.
{"formula": "CsLaCd2Cl8", "space_group": "P-1", "property": "Bader charges", "method": {"name": "r²SCAN+rVV10, with Bader's analysis of the density", "program": "our DFT code", "known_error": "In our tests on over 100 crystals, our DFT code's and VASP's mean charges of an element differed by 0.01 e in the median, and by about 0.3 e at most, in perchlorates, where our DFT code's match a calculation with all the electrons."}, "notes": ["Sites are numbered by element in the order of the structure's list, and are given only where an element's atoms differ by 0.05 e or more.", "A Bader charge is not an oxidation state: in a salt it's usually smaller, and in an alloy it also counts how the atoms share the space.", "Our own script averages the atoms' charges, and gives any maximum of the density on a bond between two like atoms of a non-metal or metalloid to those atoms.", "The remaining notes are on the crystal's structure and ground state.", "The gap of a halide in r²SCAN+rVV10 is typically 25 to 35% too narrow, by our tests."], "structure": {"cell": {"a": 6.3, "b": 6.721, "c": 9.43, "alpha": 71.79, "beta": 76.99, "gamma": 78.75}, "sites": [["Cs", "1a", 0, 0, 0], ["La", "1b", 0, 0, 0.5], ["Cd", "2i", 0.4735, 0.4605, 0.2162], ["Cl", "2i", 0.124, 0.6643, 0.7523], ["Cl", "2i", 0.2558, 0.7807, 0.3028], ["Cl", "2i", 0.3217, 0.2396, 0.4826], ["Cl", "2i", 0.4314, 0.2519, 0.0445]], "relaxed_in": "r²SCAN+rVV10", "starting_structure": "a calculated one from the Alexandria database"}, "values": {"mean_charges_e": {"Cs": 0.89, "La": 2.14, "Cd": 1.22, "Cl": -0.68}, "charges_of_unlike_sites_e": {"Cl1": -0.7, "Cl2": -0.69, "Cl3": -0.68, "Cl4": -0.65}, "mean_basin_volumes_Å3": {"Cs": 38.9, "La": 20.9, "Cd": 18.1, "Cl": 33.0}}, "ground_state": {"method": "r²SCAN+rVV10", "program": "our DFT code", "energy_above_hull_meV_per_atom": 117, "magnetic_order": "none"}, "run_times": {"this_property": ["Our DFT code, r²SCAN+rVV10 single point with Bader charges (12 atoms, 120 k-points): 25 s on 16 vCPUs (Intel Xeon)."]}}